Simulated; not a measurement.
{"formula": "KInS2", "space_group": "R-3m", "property": "band gap under pressure", "method": {"name": "r²SCAN, from cells of slightly less and more volume with the shape and atoms relaxed, at 0 K", "program": "dft", "known_error": "In our tests of r²SCAN on nine mostly stiff crystals without moments, the gap's dE/d ln V was on average 1.0 eV from the measured one and its dE/dP 7 meV per GPa, though a soft crystal's error per GPa can be many times that."}, "notes": ["The remaining notes are on the crystal's structure and ground state.", "The gap in r²SCAN is typically 20 to 30% too narrow, by our tests."], "caution": "The crystal's structure or ground state is in some doubt; see the notes after the results.", "structure": {"cell": {"a": 3.9, "c": 21.848}, "sites": [["K", "3a", 0, 0, 0], ["In", "3b", 0, 0, 0.5], ["S", "6c", 0, 0, 0.232]], "relaxed_in": "r²SCAN", "starting_structure": "a calculated one from the Materials Cloud three-dimensional crystals database, as copied in the data set Massive Atomic Diversity"}, "values": {"gap_slope_with_pressure_meV_per_GPa": 103, "gap_slope_with_log_volume_eV": -5.16, "least_direct_gap_slope_with_log_volume_eV": -5.28, "hydrostatic_bulk_modulus_GPa": 50.1}, "ground_state": {"method": "r²SCAN", "program": "dft", "energy_above_hull_meV_per_atom": 34, "band_gap_eV": 2.51, "magnetic_order": "none"}, "notes_on_the_results": {"notes": ["With 2% less and more volume (steps of 0.02 in ln V), and the shape and atoms relaxed, the pressure changes by +1.05 and −0.95 GPa, which is a bulk modulus of 50.1 GPa. Each 1% of volume changes a by 0.30% and c by 0.40%.", "The r²SCAN gap changes by +105 meV when squeezed and by −102 meV when stretched, so dE/d ln V is −5.16 eV and dE/dP is 103.1 meV per GPa.", "The least direct gap changes by +107 meV when squeezed and by −104 meV when stretched, so its dE/d ln V is −5.28 eV and its dE/dP is 105.3 meV per GPa.", "The remaining notes are on the crystal's structure and ground state.", "The crystal lies 34 meV per atom above another structure of this formula, a measured one (COD 8104474) in space group C2/c."]}, "run_times": {"this_property": ["r²SCAN relaxation in a fixed cell, 5 runs (4 atoms, 400 k-points): from 7 s (2 steps) to 11 s (3 steps) on 4 vCPUs (AMD EPYC), summing to 43 s.", "r²SCAN single point with band energies, 3 runs (4 atoms, bands at 48 k-points): from 5 s (108 k-points) to 6 s (100 k-points) on 4 vCPUs (AMD EPYC), summing to 17 s.", "Together these used 4.0 vCPU-minutes."]}}